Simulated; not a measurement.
{"material": "amorphous SiO₂/largely crystalline HfO₂ with an oxide layer of 75% Al and 25% Te", "family": "dipole layers between amorphous silica and largely crystalline hafnia", "design": {"dopant": "Al", "codopant": "Te", "share": 25}, "added_cations_1e14_per_cm2": {"Al": 5.44, "Te": 1.81}, "method": "Learned potentials made this structure. NEP89 quenched the two films, and PET-MAD relaxed them, and then, with every mass set to 25 u, melted the middle of the stack at 5000 K, held it at 3200 K for 4.5 ps, cooled it to 1400 K in 9 ps and then to 100 K, and relaxed it. r²SCAN at 500 eV (PAW, Γ point, dipole correction) then relaxed it for up to 12 steps, towards 0.12 eV/Å. Atoms tagged 0 stayed where the potentials put them, and those tagged 2 moved as one body. The undoped stacks' and crystalline oxides' values were calculated beforehand in the DFT code, with the same PAW files. A threshold shift is the vacuum step of a blank, which is the same stack with a layer of HfO₂, less this stack's.", "check_against_measurements": "This method missed its check: for six elements, differences between mean shifts were 0.32 V off, where 0.25 was allowed and predicting no change gives 0.44. That supports a large change's direction, and not its size. The other quantities are unchecked. Measured with Al alone, in other stacks: +40 mV for each 10¹⁴/cm² (Suarez-Segovia et al., IEEE Electron Device Letters), and +0.12 V for 0.56 nm of its oxide (Zheng et al., IEEE Transactions on Electron Devices, 2022). No measured shift was compared for Te.", "limits": "There is no silicon channel, gate metal or fixed charge, and the layer was put at the interface by hand. The potentials have no explicit long-range electrostatics. PET-MAD's energies favour large dipoles more than r²SCAN's do, so it probably exaggerates differences between layers. The slab's free faces can set its gap. The melt's height is fixed by an assumed volume for each oxide, which the added thickness mostly repeats.", "note": "This is one small glass. Its step scatters from glass to glass by 0.6 to 1.2 V, depending on the layer, so only the mean of many is a prediction. A state's shares are as the DFT code divides it among the atoms, and another division would give other shares.", "zero_of_the_shifts": "The blank only adds HfO₂ to HfO₂, which should shift nothing, yet its vacuum step lies 0.26 ± 0.05 V from that of the stack with no layer, for an unknown cause. So the zero of these shifts is unsure by about that much, and those from the blank were mostly more negative than the measured ones. This layer's mean shift is negative from the blank and positive from the stack with no layer, so the calculation doesn't show which way it moves a threshold.", "threshold_shift_of_all_cells_V": {"mean": -0.056, "standard_error": 0.079, "cells": 127, "mean_from_the_stack_with_no_layer": 0.21}, "r2SCAN": {"vacuum_step_hafnia_less_silica_eV": -1.431, "slab_gap_eV": 3.587, "highest_filled_state_shares": {"O": 0.95, "Si": 0.0, "Hf": 0.05, "Al": 0.0, "Te": 0.0}, "lowest_empty_state_shares": {"O": 0.47, "Si": 0.03, "Hf": 0.01, "Al": 0.0, "Te": 0.5}, "threshold_shift_V": -0.572, "largest_force_left_eV_per_angstrom": 0.337, "dopants": {"Al": {"effective_coordination_number": 4.09, "oxygen_bond_angstrom": 1.783, "share_of_its_oxygens_on_Si": 0.5, "share_of_its_oxygens_on_Hf": 0.59}, "Te": {"effective_coordination_number": 3.33, "oxygen_bond_angstrom": 1.907, "share_of_its_oxygens_on_Si": 0.57, "share_of_its_oxygens_on_Hf": 0.57}}, "Si_O_Si_bridges": 36, "oxygens_on_one_Si": 24, "O_O_bonds": 0}, "structure_from_the_learned_potentials": {"cell_angstrom": [10.5, 10.5, 30.0], "elements": "O O Si O Si Si Si O O O O Si O O O O O O O Si O Si O Si O Si Si O O Si O Si O O O O O Si O O Si O Si Si O O Si O O O O Si Si O O O Si O Si O O O O O O O O Si O Si Si O Hf O O Hf O Hf O O Hf O Hf O O O O O Hf Hf O O Hf O O O O Hf O O Hf O O O O O O O Hf Hf O O O O Hf O Hf O Hf Hf O O Hf Hf Hf O O Hf O O Hf O Hf O O O O Hf O Hf O O O O Al O O Al O Al Te O Al O O O O O Al O Te Al O O O", "tags": "011100011011011010010101011011011011110001000101111110110001100010011101221111111222212112211211212112111122122121222221122211212222211122112121111111111111111111111", "positions_angstrom": [[1.367, 3.552, 9.429], [1.323, 4.97, 11.655], [6.916, 4.788, 9.961], [6.07, 4.633, 14.635], [2.68, 0.043, 7.634], [1.785, 3.06, 7.932], [7.221, 2.867, 6.317], [3.93, 0.685, 12.398], [8.953, 9.728, 11.306], [1.906, 1.447, 7.865], [7.005, 8.049, 11.516], [4.835, 9.83, 12.104], [5.672, 4.278, 9.02], [10.217, 2.56, 17.091], [5.059, 6.653, 13.52], [3.459, 10.0, 8.98], [5.673, 1.084, 17.206], [0.466, 3.497, 7.007], [2.461, 7.602, 8.959], [7.635, 4.765, 14.318], [6.526, 1.433, 5.916], [10.426, 9.884, 13.894], [8.234, 2.994, 7.67], [7.391, 9.492, 10.966], [9.153, 5.465, 6.94], [4.885, 5.797, 14.844], [5.481, 9.705, 15.016], [6.089, 9.77, 7.15], [6.042, 3.575, 16.881], [5.423, 3.818, 18.331], [8.081, 5.749, 9.258], [10.401, 9.022, 11.196], [10.158, 2.906, 11.496], [5.876, 3.805, 6.53], [4.184, 2.926, 18.796], [0.126, 7.44, 11.412], [6.283, 5.481, 11.251], [1.099, 3.494, 10.999], [10.291, 7.312, 8.253], [7.688, 7.738, 7.728], [4.943, 3.433, 7.841], [3.996, 9.981, 15.597], [8.811, 6.591, 8.06], [9.366, 3.856, 6.787], [3.839, 0.305, 6.486], [4.017, 8.769, 11.13], [5.399, 0.698, 6.882], [2.171, 2.301, 11.382], [9.284, 5.32, 11.603], [6.367, 1.08, 20.304], [1.105, 9.638, 14.984], [0.142, 6.003, 12.149], [8.799, 3.784, 11.724], [5.242, 8.067, 8.94], [7.736, 3.482, 10.563], [2.149, 2.97, 13.884], [3.756, 8.474, 9.511], [8.5, 3.417, 5.398], [6.584, 8.789, 8.317], [4.35, 2.396, 15.034], [0.085, 6.221, 13.74], [1.533, 9.385, 7.337], [3.312, 3.668, 7.63], [7.314, 9.8, 9.366], [6.219, 10.475, 11.546], [0.505, 9.265, 9.73], [5.182, 1.82, 8.073], [1.118, 3.242, 17.579], [8.198, 3.684, 13.249], [3.136, 3.41, 15.109], [1.046, 8.33, 8.516], [0.711, 9.77, 12.413], [8.415, 9.569, 23.068], [4.917, 0.504, 24.595], [8.889, 0.036, 16.467], [10.004, 8.343, 20.436], [3.542, 7.27, 19.55], [2.923, 2.732, 20.356], [7.688, 2.405, 15.526], [6.193, 7.122, 20.098], [7.989, 2.066, 20.427], [10.162, 5.437, 22.786], [1.41, 4.318, 23.072], [3.165, 0.181, 22.783], [3.163, 5.428, 22.777], [8.304, 9.302, 20.989], [10.165, 0.186, 22.775], [3.496, 4.956, 14.9], [8.142, 3.232, 17.293], [6.665, 6.904, 24.168], [1.413, 0.503, 24.596], [9.043, 6.611, 20.436], [2.353, 9.362, 16.516], [1.41, 2.945, 24.546], [1.433, 4.191, 20.852], [2.282, 3.288, 16.491], [4.91, 2.946, 24.55], [10.168, 0.738, 18.343], [3.162, 2.902, 22.59], [0.783, 4.762, 18.088], [5.187, 0.419, 18.888], [8.412, 5.757, 24.602], [0.893, 6.753, 19.606], [1.427, 10.487, 17.75], [8.224, 1.652, 18.428], [8.893, 4.872, 18.306], [10.163, 8.16, 22.589], [6.664, 8.158, 22.585], [6.532, 5.238, 20.471], [10.164, 6.907, 24.174], [4.914, 5.755, 24.591], [4.883, 4.326, 21.01], [10.165, 2.91, 22.588], [8.432, 4.141, 20.928], [3.165, 6.902, 24.165], [3.164, 8.154, 22.581], [10.165, 1.653, 24.17], [6.666, 0.185, 22.778], [6.665, 1.651, 24.173], [3.168, 9.15, 20.279], [9.575, 9.221, 18.641], [8.415, 0.503, 24.596], [1.414, 9.568, 23.067], [3.164, 1.651, 24.174], [10.175, 5.046, 19.995], [1.466, 2.392, 18.914], [8.413, 8.198, 24.542], [5.403, 7.449, 18.036], [4.913, 8.196, 24.539], [8.416, 2.945, 24.544], [4.913, 4.313, 23.071], [6.665, 5.433, 22.78], [8.414, 4.32, 23.074], [5.286, 5.393, 18.638], [7.338, 6.982, 17.717], [3.38, 0.768, 20.053], [1.416, 8.197, 24.54], [4.915, 9.567, 23.067], [5.032, 9.408, 20.946], [8.067, 8.918, 17.244], [1.416, 5.756, 24.597], [1.97, 7.472, 17.15], [6.659, 2.906, 22.593], [1.287, 9.314, 20.886], [9.294, 7.165, 14.412], [6.473, 0.509, 14.744], [9.277, 7.428, 16.19], [8.281, 0.845, 15.006], [9.681, 0.815, 13.978], [8.621, 6.056, 17.036], [2.227, 1.287, 12.96], [8.457, 4.854, 15.753], [6.424, 6.719, 12.432], [7.8, 6.326, 13.742], [6.588, 9.247, 18.77], [5.188, 9.144, 13.52], [6.803, 3.544, 19.214], [9.768, 1.189, 20.225], [6.67, 8.708, 20.65], [9.251, 8.796, 13.909], [2.357, 6.186, 18.461], [5.88, 2.047, 15.753], [6.351, 8.826, 16.086], [3.98, 9.264, 18.28], [4.873, 6.609, 16.277]]}, "structure_after_r2SCAN": {"cell_angstrom": [10.5, 10.5, 30.0], "elements": "O O Si O Si Si Si O O O O Si O O O O O O O Si O Si O Si O Si Si O O Si O Si O O O O O Si O O Si O Si Si O O Si O O O O Si Si O O O Si O Si O O O O O O O O Si O Si Si O Hf O O Hf O Hf O O Hf O Hf O O O O O Hf Hf O O Hf O O O O Hf O O Hf O O O O O O O Hf Hf O O O O Hf O Hf O Hf Hf O O Hf Hf Hf O O Hf O O Hf O Hf O O O O Hf O Hf O O O O Al O O Al O Al Te O Al O O O O O Al O Te Al O O O", "tags": "011100011011011010010101011011011011110001000101111110110001100010011101221111111222212112211211212112111122122121222221122211212222211122112121111111111111111111111", "positions_angstrom": [[1.367, 3.552, 9.429], [1.32, 4.883, 11.676], [6.916, 4.784, 9.971], [6.24, 4.51, 14.933], [2.68, 0.043, 7.634], [1.785, 3.06, 7.932], [7.221, 2.867, 6.317], [3.958, 0.607, 12.431], [8.972, 9.642, 11.338], [1.906, 1.447, 7.865], [7.036, 7.983, 11.57], [4.842, 9.753, 12.09], [5.672, 4.278, 9.02], [10.535, 2.014, 17.158], [5.174, 6.454, 13.7], [3.459, 10.0, 8.98], [6.054, 0.447, 17.237], [0.466, 3.497, 7.007], [2.461, 7.602, 8.959], [7.738, 4.597, 14.375], [6.526, 1.433, 5.916], [10.664, 9.604, 13.975], [8.234, 2.994, 7.67], [7.407, 9.421, 10.97], [9.153, 5.465, 6.94], [4.997, 5.6, 15.03], [5.647, 9.34, 14.947], [6.089, 9.77, 7.15], [6.43, 3.022, 17.028], [5.693, 3.223, 18.43], [8.081, 5.749, 9.258], [10.411, 8.918, 11.182], [10.148, 2.822, 11.469], [5.876, 3.805, 6.53], [4.563, 2.151, 18.84], [0.082, 7.315, 11.281], [6.293, 5.456, 11.279], [1.093, 3.428, 10.992], [10.291, 7.312, 8.253], [7.688, 7.738, 7.728], [4.943, 3.433, 7.841], [4.231, 9.564, 15.698], [8.811, 6.591, 8.06], [9.366, 3.856, 6.787], [3.839, 0.305, 6.486], [3.991, 8.732, 11.118], [5.399, 0.698, 6.882], [2.174, 2.255, 11.389], [9.277, 5.226, 11.664], [6.63, 0.398, 20.304], [1.379, 9.234, 14.974], [0.149, 5.94, 12.129], [8.783, 3.695, 11.722], [5.242, 8.067, 8.94], [7.724, 3.46, 10.543], [2.501, 2.729, 13.929], [3.756, 8.474, 9.511], [8.5, 3.417, 5.398], [6.584, 8.789, 8.317], [4.662, 2.076, 15.203], [0.164, 6.228, 13.705], [1.533, 9.385, 7.337], [3.312, 3.668, 7.63], [7.314, 9.8, 9.366], [6.224, 10.399, 11.542], [0.505, 9.265, 9.73], [5.182, 1.82, 8.073], [1.407, 2.724, 17.692], [8.153, 3.532, 13.228], [3.433, 3.064, 15.233], [1.046, 8.33, 8.516], [0.784, 9.498, 12.433], [8.476, 8.915, 23.214], [4.978, -0.149, 24.742], [8.962, -0.427, 16.577], [10.072, 7.814, 20.53], [3.605, 6.814, 19.584], [3.199, 2.298, 20.524], [7.972, 1.936, 15.492], [6.339, 6.485, 20.257], [8.192, 1.49, 20.468], [10.223, 4.783, 22.933], [1.471, 3.664, 23.218], [3.226, -0.473, 22.93], [3.224, 4.774, 22.924], [8.357, 8.691, 21.119], [10.226, -0.468, 22.922], [3.688, 4.641, 15.087], [8.582, 2.78, 17.174], [6.726, 6.25, 24.315], [1.474, -0.151, 24.743], [9.186, 6.056, 20.573], [2.561, 8.96, 16.586], [1.471, 2.291, 24.692], [1.51, 3.648, 21.022], [2.528, 2.857, 16.562], [4.97, 2.293, 24.696], [10.188, 0.078, 18.302], [3.223, 2.249, 22.736], [0.94, 4.224, 18.194], [5.276, 0.037, 18.921], [8.473, 5.103, 24.749], [0.974, 6.246, 19.634], [1.527, 10.114, 17.725], [8.45, 1.336, 18.476], [9.026, 4.442, 18.334], [10.224, 7.506, 22.736], [6.724, 7.504, 22.732], [6.61, 4.601, 20.679], [10.225, 6.253, 24.321], [4.975, 5.101, 24.738], [4.872, 3.643, 21.119], [10.226, 2.256, 22.735], [8.582, 3.575, 21.071], [3.226, 6.248, 24.311], [3.225, 7.5, 22.727], [10.226, 0.999, 24.316], [6.726, -0.468, 22.925], [6.726, 0.997, 24.32], [3.246, 8.745, 20.38], [9.581, 8.637, 18.7], [8.476, -0.15, 24.742], [1.475, 8.914, 23.214], [3.225, 0.998, 24.32], [10.314, 4.514, 20.098], [1.9, 2.005, 19.021], [8.474, 7.545, 24.688], [5.43, 6.868, 18.324], [4.974, 7.542, 24.686], [8.477, 2.291, 24.69], [4.974, 3.66, 23.217], [6.726, 4.779, 22.926], [8.475, 3.666, 23.22], [5.338, 4.767, 18.747], [7.325, 6.473, 17.698], [3.546, 0.313, 20.3], [1.477, 7.543, 24.687], [4.976, 8.914, 23.214], [5.104, 8.777, 21.091], [7.984, 8.446, 17.269], [1.477, 5.102, 24.744], [1.921, 7.146, 17.215], [6.72, 2.252, 22.739], [1.368, 8.726, 21.011], [9.342, 7.018, 14.497], [6.656, 0.14, 14.695], [9.316, 7.064, 16.273], [8.489, 0.32, 15.006], [10.02, 0.573, 14.168], [8.705, 5.648, 17.093], [2.243, 1.178, 12.915], [8.696, 4.505, 15.721], [6.47, 6.637, 12.517], [7.881, 6.16, 13.806], [6.578, 8.614, 18.847], [5.177, 8.955, 13.437], [6.934, 3.022, 19.473], [9.903, 0.516, 20.225], [6.73, 8.123, 20.776], [9.317, 8.697, 14.092], [2.391, 5.792, 18.418], [6.179, 1.563, 15.862], [6.658, 8.369, 15.762], [3.99, 8.916, 18.398], [4.842, 6.419, 16.459]]}, "run_times": ["melt and quench of 2 cells with the learned potential PET-MAD, 64 runs (165 atoms): 1,908 to 4,987 s each on 4 vCPUs (AMD EPYC, Intel Xeon).", "r²SCAN relaxation, 128 runs (165 atoms): 108 to 736 s each on 16 vCPUs (AMD EPYC, Intel Xeon).", "HSE06 single point, 4 runs (165 atoms): 373 to 729 s each on 16 vCPUs (AMD EPYC, Intel Xeon)."]}